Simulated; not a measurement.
{"formula": "Ca3Ni3Ge", "space_group": "Cmcm", "property": "electric field gradients and quadrupole couplings", "method": {"name": "r²SCAN", "program": "our DFT code", "known_error": "In our tests on 74 crystals, 83 quadrupole couplings of various elements lay typically 10% from the measured ones, and within 25% four times in five, though small ones can be far off."}, "notes": ["The gradients are for atoms at rest. Vzz is the tensor's principal value of largest size. A coupling is the size of eQVzz/h, for the isotope's tabulated quadrupole moment Q (Stone, IAEA, INDC(NDS)-0833, 2021). A site's number counts its element's sites in the structure's order."], "caution": "Some of these results are doubtful; see the notes after them.", "values": {"sites": {"Ca1": {"Vzz_1e21_V_per_m2": 1.71, "asymmetry": 0.41, "Vzz_axis": "along b", "isotope": "43Ca", "quadrupole_coupling_size_MHz": 1.69, "highest_NQR_line_MHz": 0.355}, "Ca2": {"Vzz_1e21_V_per_m2": 2.95, "asymmetry": 0.7, "Vzz_axis": "at 64° to its shortest bond (to Ni)", "isotope": "43Ca", "quadrupole_coupling_size_MHz": 2.91, "highest_NQR_line_MHz": 0.591}, "Ni1": {"Vzz_1e21_V_per_m2": -3.07, "asymmetry": 0.31, "isotope": "61Ni", "quadrupole_coupling_size_MHz": 12.0, "highest_NQR_line_MHz": 6.1}, "Ni2": {"Vzz_1e21_V_per_m2": -2.52, "asymmetry": 0.67, "isotope": "61Ni", "quadrupole_coupling_size_MHz": 9.89, "highest_NQR_line_MHz": 5.3}, "Ge": {"Vzz_1e21_V_per_m2": 7.64, "asymmetry": 0.52, "isotope": "73Ge", "quadrupole_coupling_size_MHz": 36.2, "highest_NQR_line_MHz": 5.9}}}, "structure": {"cell": {"a": 4.058, "b": 10.461, "c": 12.955}, "sites": [["Ca", "4c", 0, 0.0114, 0.25], ["Ca", "8f", 0, 0.2742, 0.6053], ["Ni", "4c", 0, 0.3298, 0.25], ["Ni", "8f", 0, 0.4355, 0.0853], ["Ge", "4a", 0, 0, 0]], "relaxed_in": "r²SCAN", "starting_structure": "a calculated one from the Alexandria database"}, "ground_state": {"method": "r²SCAN", "program": "our DFT code", "energy_above_hull_meV_per_atom": 93, "magnetic_order": "none"}, "notes_on_the_results": {"notes": ["The gradient at Ni1 and Ni2 is less sure than the known error says. In our repeats of gradients over 0.3 × 10²¹ V/m² that passed our other checks, our DFT code's and VASP's sizes differed by over a quarter at 17 of 48 sites of Ni and 12 of 44 of Ir, against 4% of all others.", "At Ni1, Ni2 and Ge, a coarser mesh of k-points may change the gradient by up to a quarter, or by 0.04 × 10²¹ V/m² where it is small."]}, "run_times": {"this_property": ["Our DFT code, r²SCAN single point with electric field gradients, 2 runs (14 atoms): 20 s (324 k-points) and 57 s (768 k-points) on 16 vCPUs (Intel Xeon)."]}}